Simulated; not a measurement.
{"formula": "NaRhZrO4", "space_group": "Imma", "property": "point defect", "of": {"defect": "Rh on Na's site"}, "method": {"name": "HSE06 supercell at one k-point, with the atoms held where r²SCAN left them after a search in PBEsol, and corrected for its size, with a higher spin's energy counted from its closed shell's by a second code", "program": "VASP 6.6.1, with our DFT code for the band gap and the permittivities, our DFT code for the energy of a higher spin against its closed shell, and pydefect 0.10.1 for the correction", "known_error": "This sort of defect wasn't checked systematically, but donors' levels deeper than 0.1 eV were 0.3 eV from measured ones on average, and anion vacancies' 0.5 eV. None of those checks against measurement had a state whose energy was counted from its closed shell's by a second code, as one is here."}, "notes": ["Charges from +4 to −4 were calculated, in a supercell of 84 atoms whose images lie 10.7 Å apart. There, at one mean-value k-point, away from Γ, VASP relaxed 36 defect structures with PBEsol, and then, with r²SCAN, the best at each charge that the defect held. A relaxation stops, often at its first step in the second functional, once it is predicted to gain under 4 meV more in the first or 8 meV in the second, and that gain is counted. One that runs out of steps may have up to 50 meV left. The size correction (after Kumagai and Oba) uses a static permittivity of 17 to 20 by axis.", "Where Rh has a partly filled d or f shell, its levels are less sure, since its structures and spins come from semilocal functionals, and a hybrid too can misplace such a shell. This method has missed carriers that trap themselves on low-spin Co in its oxides, so it may miss one on Rh here, and a level near a band edge may in truth be deeper.", "The remaining notes are on the crystal's structure and ground state.", "In our tests on compounds of Rh, Ir, Pd, Pt or Au with oxygen or a halogen, the gap in r²SCAN was typically 30 to 50% narrower than HSE06's, which may itself be too wide."], "caution": "Some of these results are doubtful; see the notes after them.", "values": {"host_band_gap_eV": 3.08, "stable_charges": [1, 0, -1, -2, -4], "transition_levels": [{"charges": "+1/0", "above_valence_band_eV": 1.75, "below_conduction_band_eV": 1.33}, {"charges": "0/-1", "above_valence_band_eV": 2.24, "below_conduction_band_eV": 0.84}, {"charges": "-1/-2", "above_valence_band_eV": 2.4, "below_conduction_band_eV": 0.68}, {"charges": "-2/-4", "above_valence_band_eV": 2.66, "below_conduction_band_eV": 0.42}]}, "structure": {"cell": {"a": 6.469, "b": 6.528, "c": 8.451}, "sites": [["Na", "4e", 0, 0.25, 0.6178], ["Rh", "4c", 0.25, 0.25, 0.25], ["Zr", "4a", 0, 0, 0], ["O", "8h", 0, 0.0485, 0.2469], ["O", "8i", 0.2067, 0.25, 0.0043]], "relaxed_in": "r²SCAN", "starting_structure": "a calculated one from the Alexandria database"}, "ground_state": {"method": "r²SCAN", "program": "our DFT code", "energy_above_hull_meV_per_atom": 107, "magnetic_order": "none"}, "notes_on_the_results": {"notes": ["VASP then ran HSE06 on seven of the defect's structures and on the perfect cell, with the atoms held. Those are the states that were stable in r²SCAN or might become so, with any other spin that lay lowest in PBEsol but that neither of the two could hold, and the hybrid hasn't tested any other charge. The valence-band top is the perfect cell's highest level, moved by r²SCAN's step from its k-point to the true top, and the gap of 3.1 eV is HSE06's by our DFT code.", "As the Fermi level rises through the gap, the defect's charge goes from +1 to 0, then −1, then −2, then −4. (+1/0) lies 1.75 eV above the valence-band top and 1.33 eV below the conduction-band bottom. (0/−1) lies 2.24 eV above the valence-band top and 0.84 eV below the conduction-band bottom. (−1/−2) lies 2.40 eV above the valence-band top and 0.68 eV below the conduction-band bottom. (−2/−4) lies 2.66 eV above the valence-band top and 0.42 eV below the conduction-band bottom. It takes more than one electron at once (negative U), and there the charge −3 lies 0.38 eV higher.", "Counting from the valence-band top, the study from r²SCAN's energies, in the same gap, has (+2/+1) at 0.79 eV; (+1/0) at 1.59 eV; (0/−1) at 1.98 eV; (−1/−2) at 2.18 eV; (−2/−4) at 2.56 eV. Not all of that study's levels are settled. That study's figures are by VASP.", "At a charge of +1, with three unpaired electrons and 83% of the atoms' spin on one Rh, it has 4 O at 2.11 to 2.15 Å, where Na had 4 O at 2.16 to 2.26 Å. At a charge of 0, with two unpaired electrons and 87% of the atoms' spin on one Rh, it has 4 O at 2.11 to 2.26 Å, where Na had 4 O at 2.16 to 2.26 Å, and lies 0.5 Å off the site. At a charge of −1, with one unpaired electron and 84% of the atoms' spin on one Rh, it has 4 O at 2.06 to 2.47 Å, where Na had 4 O at 2.16 to 2.26 Å, and lies 0.8 Å off the site. At a charge of −2, with two unpaired electrons and 76% of the atoms' spin on two Rh, it has 4 O at 2.06 to 2.51 Å, where Na had 4 O at 2.16 to 2.26 Å, and lies 0.7 Å off the site. At a charge of −4, with two unpaired electrons and 79% of the atoms' spin on two Rh, it has 3 O at 2.04 to 2.48 Å, where Na had 4 O at 2.16 to 2.26 Å (of which 1 O is now 2.65 Å away), and lies 0.9 Å off the site.", "Where a closed shell's last filled and first empty orbitals lay close in energy and were at least partly localised, our DFT code relaxed it in r²SCAN both without spin and as a triplet. For the charge of −2, where they lay 0.77 eV apart, the triplet lies 0.17 eV higher than the closed shell. Our DFT code then ran HSE06 on both spins, each held at its own structure in r²SCAN. The higher spin's energy is VASP's for the closed shell plus our DFT code's difference, and its atoms' spins are our DFT code's, by Hirshfeld's partition. In HSE06 the triplet at −2 is 0.26 eV lower than the closed shell, and takes its place. No state with opposed spins and no net moment was sought.", "At a charge of −3, HSE06 leaves a force of 0.9 eV/Å, net of any in the perfect cell, on an atom of a localised state that misses being stable by 0.38 eV, so that state might gain up to some tenths of an eV by relaxing.", "Each charge's spin was chosen at a k-point that splits degenerate levels, and in PBEsol unless another came close there or a triplet was run as above, so a higher one may be the true one. Only the nearest neighbours are listed, so longer bonds may be left out.", "The charge −1 is stable by only 0.08 eV, which is within this method's error, so it may not be stable at all. In the study in r²SCAN, the last electron at a charge of −2 and −4 is bound hardly more deeply, if at all, than one that traps itself in the perfect crystal, which gains at least 0.78 eV with its self-interaction avoided. So it may belong or pass to the host, and those charges may not be stable. In such a compound of Rh, HSE06's gap may be too wide as well as too narrow, and the levels' depths err with it."]}, "run_times": {"this_property": ["Our DFT code, r²SCAN single point (14 atoms, 4×4×4 k-mesh): 6 s on 4 vCPUs (Intel Xeon).", "Our DFT code, HSE06 single point with band energies (14 atoms, 4×4×4 k-mesh, bands at 4 k-points): 80 s on 16 vCPUs (Intel Xeon).", "Our DFT code, r²SCAN single point with band energies (14 atoms, 5×5×5 k-mesh, bands at 4 k-points): 10 s on 4 vCPUs (Intel Xeon).", "Our DFT code, r²SCAN DFPT Γ-point phonons, permittivity and Born charges with their ground state (14 atoms, 96 k-points, further k-points of its own for the field's response): 65 s on 16 vCPUs (Intel Xeon).", "pydefect, finite-size charge corrections, 45 runs: 2 to 4 s each on 4 vCPUs, summing to 1.9 min.", "Our DFT code, r²SCAN relaxation of a supercell's atoms, to compare its spins, 2 runs (84 atoms, 1 k-point): 1.8 min (3 steps) and 13 min (spin-polarised, 10 steps) on 4 vCPUs (Intel Xeon).", "Our DFT code, HSE06 single point of a supercell, to compare its spins, 2 runs (84 atoms, 1 k-point): 5.2 min and 24 min (spin-polarised) on 4 vCPUs (Intel Xeon).", "Its runs, timed or not, include those on the perfect crystal, and the semilocal search for the defect's structures."]}}